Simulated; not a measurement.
{"formula": "GdHoCu2O4", "space_group": "P-3m1", "property": "band gap", "method": {"name": "HSE06, without phonons or spin–orbit coupling", "program": "our DFT code", "known_error": "In our tests on 80 compounds of Cu or Ag, HSE06 missed the measured gap by 0.35 eV on average, and was usually too narrow."}, "notes": ["Whether the gap is direct is judged in the zone of the magnetic cell, which is twice as large as the crystal's primitive cell and folds its bands.", "Real 4f levels can lie within the gap, and absorb light below it.", "HSE06 with spin–orbit coupling isn't set up here for magnets.", "The remaining notes are on the crystal's structure and ground state.", "Ho is calculated as trivalent, with its 4f electrons held in the core, so their moment and levels are left out. Its PAW file is pslibrary's, regenerated with an added f projector that was set by agreement with VASP.", "r²SCAN binds monovalent Cu in oxides too weakly against divalent Cu and the metal, by about 0.1 eV for each Cu atom in our test against measurement. So it makes Cu₂O unstable against CuO and Cu, though the real one is stable.", "r²SCAN can choose the wrong magnetic order, or give one to a crystal that really has none."], "values": {"band_gap_eV": 3.93, "gap_type": "indirect", "least_direct_gap_eV": 4.03, "band_gap_with_spin_orbit_eV": null}, "structure": {"cell": {"a": 3.555, "c": 11.334}, "sites": [["Gd", "1a", 0, 0, 0], ["Ho", "1b", 0, 0, 0.5], ["Cu", "2d", "1/3", "2/3", 0.2527], ["O", "2d", "1/3", "2/3", 0.0934], ["O", "2d", "1/3", "2/3", 0.4121]], "relaxed_in": "r²SCAN", "starting_structure": "a calculated one from the Open Quantum Materials Database"}, "ground_state": {"method": "r²SCAN", "program": "our DFT code", "energy_above_hull_meV_per_atom": 27, "band_gap_eV": 2.96, "magnetic_order_without_the_4f_moments_of_Ho": "antiferromagnetic"}, "run_times": {"this_property": ["Our DFT code, HSE06 single point with band energies (16 atoms, 36 k-points, bands at 3 k-points, spin-polarised): 5.2 min on 16 vCPUs (Intel Xeon)."]}}